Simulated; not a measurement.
{"formula": "Ce3Pd3Bi4", "space_group": "I-43d", "property": "relaxed structure and ground state", "method": {"name": "r²SCAN+rVV10", "program": "dft", "spin_orbit_shift_from": {"band gap": "r²SCAN+rVV10+SOC", "formation energy": "r²SCAN+rVV10+SOC"}, "in_general": "The crystal is relaxed with density functional theory in a plane-wave PAW code, using r²SCAN+rVV10, with spin. That is r²SCAN, a meta-GGA functional, with the nonlocal rVV10 term for dispersion forces. DFT starts from a learned potential's guess (PET-MAD or PET-OMat) where that lies near the starting structure, and from the starting structure too where the guess goes far. A few collinear magnetic orders are tried wherever a moment survives, and the relaxation keeps the starting symmetry unless such an order lowers it. All this is at 0 K, for perfectly ordered crystals, without zero-point energy, spin–orbit coupling or a Hubbard U."}, "notes": ["r²SCAN leaves the 4f electron of trivalent Ce at the Fermi level, which can make an insulator a metal. A partly filled 4f shell has several states in r²SCAN, and a calculation can end in one that is up to 0.1 eV per atom above the lowest."], "caution": "Some of these results are doubtful; see the notes after them.", "values": {"volume_Å3_per_atom": 25.29, "density_g_per_cm3": 10.34, "formation_energy_eV_per_atom": -0.887, "cohesive_energy_eV_per_atom": 4.54, "band_gap_eV": 0.0, "formation_energy_with_spin_orbit_eV_per_atom": -0.872, "band_gap_with_spin_orbit_eV": 0.0, "magnetic_order": "ferrimagnetic", "net_spin_moment_μB_per_formula_unit": 0.81, "largest_atomic_spin_moment_μB": 0.88}, "structure": {"cell": {"a": 10.039}, "sites": [["Ce", "12a", 0.375, 0, 0.25], ["Pd", "12b", 0.875, 0, 0.25], ["Bi", "16c", 0.0843, 0.0843, 0.0843]], "relaxed_in": "r²SCAN+rVV10", "starting_structure": "a calculated one from the Materials Project", "before_relaxation": {"space_group": "I-43d", "cell": {"a": 10.017}, "sites": [["Ce", "12a", 0.375, 0, 0.25], ["Pd", "12b", 0.875, 0, 0.25], ["Bi", "16c", 0.0849, 0.0849, 0.0849]]}}, "notes_on_the_results": {"notes": ["Relaxed Ce₃Pd₃Bi₄: space group I-43d, 20 atoms in the primitive cell, 25.29 Å³ per atom, 10.34 g/cm³", "Neighbours: Ce has 4 Pd at 3.07 Å and 8 Bi (4 at 3.46 and 4 at 3.48 Å). Pd has 4 Bi at 2.81 Å and 4 Ce at 3.07 Å. Bi has 3 Pd at 2.81 Å and 6 Ce (3 at 3.46 and 3 at 3.48 Å). The shortest Bi–Bi distance is 3.73 Å.", "Formation energy: −0.887 eV per atom, from fcc Ce (space group Fm-3m), fcc Pd (space group Fm-3m, ferromagnetic in r²SCAN+rVV10, unlike the real metal; the moments lower it by about 10 meV per atom) and rhombohedral Bi (space group R-3m).", "Magnetism: undecided, since the lowest states are too close to rank with confidence. One has opposed spins and no net moment, and the results here are for another, which is ferrimagnetic, with a net moment of 0.81 μB per formula unit (μ₀M = 0.037 T). Spins are opposed in half of the Ce–Ce pairs at 4.70 Å and in 2/3 at 5.61 Å. The moments within atomic spheres, whose radii are about 0.4 of each atom's shortest bond and so grow with it, are Ce 0.86 and −0.88 μB.", "This is the lowest state found from nine collinear starts. On the structure relaxed from parallel spins, rougher runs with fewer k-points give the states these energies in meV per Ce, by the share of Ce–Ce pairs that are opposed: this order (half at 4.68 Å and 2/3 at 5.60 Å), −67; 2/3 at 4.68 Å and half at 5.60 Å, −65; half at 4.68 Å and half at 5.60 Å, −64; 2/3 at 4.68 Å and 1/3 at 5.60 Å, −64; parallel, 0. With each relaxed and with the full k-points, this state lies 69 meV per Ce below parallel spins. The list leaves out further states, from −63 up.", "Started afresh as the opposed orders were, parallel spins lie at −59 meV per Ce too, with another filling of the orbitals. So the differences from parallel spins in the list aren't couplings of the spins and aren't counted as such, and the order is in doubt.", "This order shifts atoms by up to 0.01 Å, which is averaged out in the structure above.", "Band gap (r²SCAN+rVV10): none, so it is a metal. The density of states at the Fermi level, averaged over about 0.1 eV, is 0.86 per eV per atom. Its spin polarisation is 13%, in favour of the majority spin.", "In r²SCAN+rVV10 it is a metal with spin–orbit coupling and without it. The coupling raises the density of states at the Fermi level by 0.09 per eV per atom, to 0.95.", "Spin moments in μB with the coupling (and without it, on the same k-mesh), given without their signs, and started from the ground state's own along c: Ce 0.86 (0.86), net 0.79 (0.81) per formula unit. Orbital moments aren't counted, and trivalent Ce's opposes its spin and is usually larger, so a small change in its spin doesn't show that the coupling matters little.", "In r²SCAN+rVV10 the coupling raises the formation energy by 0.015 eV per atom, to −0.872."], "on_the_method": {"caveats": ["Started afresh as the opposed orders were, parallel spins lie at −59 meV per Ce too, with another filling of the orbitals. So the differences from parallel spins in the list aren't couplings of the spins and aren't counted as such, and the order is in doubt.", "Its ground state is ferrimagnetic by opposed spins, unequal in size or number, on sites that are all alike in the starting structure."]}}, "run_times": {"this_calculation": ["r²SCAN+rVV10 single point, 2 runs (20 atoms): 2.5 min (4×4×4 k-mesh, light settings) and 2.7 min (3×3×3 k-mesh, spin-polarised) on 4 vCPUs.", "r²SCAN+rVV10 single point, 11 runs (spin-polarised): from 98 s (20 atoms, 4×4×4 k-mesh, light settings) to 19 min (40 atoms, 32 k-points, light settings) on 16 vCPUs, summing to 72 min.", "r²SCAN+rVV10 single point, 2 runs (spin-polarised): 8.5 min (20 atoms, 6×6×6 k-mesh) and 4.6 h (40 atoms, 108 k-points) on 32 vCPUs.", "r²SCAN+rVV10 relaxation, 2 runs (20 atoms, 5×5×5 k-mesh, spin-polarised): 6.2 min (4 steps) and 50 min (6 steps) on 16 vCPUs (Intel Xeon).", "r²SCAN+rVV10 relaxation (40 atoms, 48 k-points, spin-polarised, 6 steps): 4.1 h on 32 vCPUs (AMD EPYC).", "r²SCAN+rVV10 relaxation, with its SCF unconverged (40 atoms, 48 k-points, spin-polarised): 2.4 h on 16 vCPUs (Intel Xeon).", "r²SCAN+rVV10 single point, with its SCF unconverged (40 atoms, 108 k-points, spin-polarised): 6.3 h on 32 vCPUs (Intel Xeon).", "r²SCAN+rVV10 single point, out of memory (40 atoms, 108 k-points, spin-polarised): 9 s on 32 vCPUs (Intel Xeon).", "r²SCAN+rVV10 single point with band energies, with its SCF unconverged (20 atoms, 6×6×6 k-mesh, bands at 156 k-points, spin-polarised): 21 min on 16 vCPUs (AMD EPYC).", "r²SCAN+rVV10 single point with band energies (20 atoms, 6×6×6 k-mesh, bands at 156 k-points, spin-polarised): 20 min on 16 vCPUs (AMD EPYC).", "r²SCAN+rVV10 single point with density of states (20 atoms, 36 k-points, 288-point k-mesh for the density of states, spin-polarised): 12 min on 16 vCPUs (AMD EPYC).", "r²SCAN+rVV10+SOC single point with density of states, with its SCF unconverged (20 atoms, 36 k-points, 288-point k-mesh for the density of states): 2.2 h on 16 vCPUs (Intel Xeon).", "r²SCAN+rVV10+SOC single point with density of states (20 atoms, 36 k-points, 288-point k-mesh for the density of states): 2.1 h on 32 vCPUs (AMD EPYC).", "Together these used 673 vCPU-hours."]}}